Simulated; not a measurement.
{"formula": "AgZnInSe3", "space_group": "Cm", "property": "piezoelectric response", "method": {"name": "r²SCAN+rVV10, from the Berry phases and stresses of strained cells, the Born charges and the vibrations at Γ, at 0 K, with the response to a field in r²SCAN", "program": "dft", "known_error": "In our tests of r²SCAN on three crystals like wurtzite, d₃₃ was 2 to 20% from the measured one, and a soft crystal's coefficients, or those whose electrons' and atoms' parts largely cancel, can be much further off."}, "notes": ["The coefficients are the independent ones of one domain, in Voigt's notation, with x along a and y in the plane of a and b. e is for a held strain, and d for a free crystal.", "The remaining notes are on the crystal's structure and ground state.", "r²SCAN+rVV10 puts Cu's and Ag's filled d levels too high, so such a compound's gap is typically 0.6 to 1.1 eV too narrow, and can close."], "caution": "Some of these results are doubtful; see the notes after them.", "values": {"largest_longitudinal_e_C_per_m2": 0.24, "largest_longitudinal_d_pC_per_N": 4.7, "largest_shear_d_pC_per_N": 8.8, "size_of_hydrostatic_d_pC_per_N": 0.4, "largest_longitudinal_g_mV_m_per_N": 49.3, "largest_thickness_coupling_k2_percent": 0.7, "largest_shear_thickness_coupling_k2_percent": 1.9, "largest_clamped_film_e31f_C_per_m2": 0.23, "largest_harvesting_figure_GPa": 0.6, "e_C_per_m2": {"e11": 0.22, "e12": -0.03, "e13": -0.13, "e15": -0.09, "e24": 0.09, "e26": -0.03, "e31": -0.07, "e32": 0.11, "e33": -0.1, "e35": -0.11}, "d_pC_per_N": {"d11": 4.1, "d12": -0.6, "d13": -3.3, "d15": -3.5, "d24": 4.5, "d26": -0.1, "d31": -1.0, "d32": 2.3, "d33": -1.6, "d35": -5.2}, "elastic_constants_GPa": {"C11": 94.7, "C12": 38.4, "C13": 46.5, "C22": 84.0, "C23": 47.3, "C33": 81.1, "C44": 20.5, "C55": 17.7, "C66": 11.6, "C15": -1.6, "C25": -5.1, "C35": 7.0, "C46": -5.5}}, "structure": {"cell": {"a": 13.861, "b": 4.132, "c": 5.985, "beta": 115.6}, "sites": [["Ag", "2a", 0, 0, 0], ["Zn", "2a", 0.3405, 0, 0.3465], ["In", "2a", 0.6696, 0, 0.6629], ["Se", "2a", 0.1792, 0, 0.9424], ["Se", "2a", 0.496, 0, 0.2661], ["Se", "2a", 0.8344, 0, 0.5642]], "relaxed_in": "r²SCAN+rVV10", "starting_structure": "a calculated one, made by putting other elements into a structure from the Materials Project or the Crystallography Open Database and relaxing it with the learned potential PET-OMat"}, "ground_state": {"method": "r²SCAN+rVV10", "program": "dft", "energy_above_hull_meV_per_atom": 18, "magnetic_order": "none"}, "notes_on_the_results": {"notes": ["The longitudinal e is largest in size along (x, y, z) = (−0.98, 0.00, 0.18), at −0.24 C/m². Of that, +0.69 comes from the electrons with the atoms held, and −0.93 from the atoms' shifts.", "A plate's most nearly longitudinal thickness vibration has a coupling k² of up to 0.7%, with the plate's normal along (x, y, z) = (−0.98, 0.00, 0.19). Along it, the static permittivity with the cell held is 10.3, and the stiffness against stretching is 95 GPa. A shear thickness vibration's k² is up to 1.9%, with the normal along (x, y, z) = (0.90, 0.00, 0.43). Its motion is along (x, y, z) = (−0.41, 0.00, 0.91), with an e of 0.21 C/m² in size and a stiffness at zero field of 23.7 GPa. The static permittivity along that normal is 10.4.", "In a film that its substrate holds in the plane, the transverse coefficient e₃₁,f, which is the charge on its faces for a stretch in the plane, is up to 0.23 C/m² in size, with the film's normal along (x, y, z) = (−0.99, 0.00, 0.17). With that normal, e₃₁,f is +0.23 C/m² for a stretch along (x, y, z) = (0.17, 0.00, 0.99), against +0.15 for one across that. Of the +0.23, −0.68 comes from the electrons with the atoms held, and +0.91 from the atoms' shifts. The harvesting figure e₃₁,f²/ε is up to 0.6 GPa, with the normal along (x, y, z) = (−0.99, 0.00, 0.17), where the film's relative permittivity is 10.4.", "In size, the largest longitudinal d is 4.7 pC/N, along (x, y, z) = (0.51, 0.00, 0.86). The largest voltage coefficient g of a plate with electrodes on its faces, which is d over the free crystal's permittivity, both along its normal, is 49.3 mV m/N, along (x, y, z) = (0.51, 0.00, 0.86). The largest shear coefficient of any cut is 8.8 pC/N in size, with the field along (x, y, z) = (0.90, 0.00, 0.43), and the shear in a plane that contains the field. The hydrostatic coefficient, which is the polarisation that an equal pressure on all sides gives, is 0.4 pC/N in size.", "The electrons' and the atoms' parts largely cancel, so e and the figures that follow from it are rough."]}, "run_times": {"this_property": ["r²SCAN+rVV10 finite-difference Γ-point phonons with their ground state (6 atoms, 243 k-points): 73 s on 16 vCPUs (AMD EPYC).", "r²SCAN DFPT permittivity and Born charges with their ground state (6 atoms, 243 k-points, 243-point k-mesh for the density and further k-points of its own for the field's response): 76 s on 16 vCPUs (AMD EPYC).", "r²SCAN+rVV10 single point with Berry-phase polarisation, 9 runs (6 atoms, 968 k-points): 46 to 81 s each on 16 vCPUs, summing to 9.4 min.", "Together these used 3.2 vCPU-hours."]}}